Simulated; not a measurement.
{"formula": "SrAlSi5O2N7", "space_group": "P1", "property": "relaxed structure and formation energy", "method": {"name": "r²SCAN", "program": "dft", "known_error": "On compounds other than oxides and halides in our tests, it missed measured formation enthalpies by 0.06 eV per atom and volumes by 1.6% on average. Its competing phases and elements may have used one too. Put on one zero, their energies agreed within 0.13 meV per atom in nine of ten, but about one magnetic run in fifty ended in another state."}, "notes": ["A learned potential took the relaxation's first steps, and DFT finished it. No distortion of lower symmetry was looked for, except any that an order of spins or orbitals brings, so the crystal may be unstable against one.", "The hull is built from a list of measured and predicted phases of these elements, in the same method. Most of those were relaxed by a learned potential and then loosely by DFT, which in a few left the potential's cell as it was.", "A label such as Si1 counts that element's sites, in the structure's order.", "Our list of phases has no other structure of this formula, so none was compared.", "The gap in r²SCAN is typically 20 to 30% too narrow, by our tests."], "values": {"formation_energy_eV_per_atom": -1.746, "energy_above_hull_meV_per_atom": 21, "cohesive_energy_eV_per_atom": 5.99, "band_gap_eV": 3.97, "gap_is_direct": false, "least_direct_gap_eV": 4.45, "density_g_per_cm3": 3.27, "volume_Å3_per_atom": 12.21, "magnetic_order": "none", "dimensions_of_bonding": 3, "is_polar": true, "nearest_neighbours_Å": {"Si–O": 1.62, "Si–N": 1.68, "Al–O": 1.78, "Sr–N": 2.52}, "neighbours": {"Sr": "10 N (1 at 2.52 and 9 at 2.90 to 3.68 Å), 1 O at 2.63 Å, 5 Si at 3.35 to 3.56 Å and 1 Al at 3.42 Å [2 more N at 3.88 to 3.96 Å]", "Al": "1 O at 1.78 Å and 3 N (1 at 1.83, 1 at 1.84 and 1 at 1.86 Å) [AlON₃ tetrahedron, angles 105 to 118°]", "Si1, Si2 and Si5": "1 O at 1.62 to 1.65 Å and 3 N at 1.69 to 1.75 Å [SiON₃ tetrahedron, angles 102 to 114°]", "Si3 and Si4": "4 N at 1.68 to 1.81 Å [SiN₄ tetrahedron, angles 104 to 117°]", "O1": "1 Si at 1.65 Å, 1 Al at 1.78 Å (Si–O–Al 137°) and 1 Sr at 2.63 Å", "O2": "2 Si at 1.62 and 1.63 Å (151° apart)", "N1": "3 Si (1 at 1.73, 1 at 1.75 and 1 at 1.81 Å) and 1 Sr at 3.55 Å", "N2": "2 Si at 1.68 and 1.69 Å (135° apart) and 1 Sr at 2.52 Å", "N3 and N4": "2 Si at 1.69 to 1.74 Å, 1 Al at 1.83 to 1.86 Å and 1 Sr at 3.08 to 3.38 Å", "N5": "3 Si (2 at 1.73 and 1 at 1.75 Å)", "N6": "3 Si (1 at 1.72, 1 at 1.74 and 1 at 1.77 Å) and 1 Sr at 2.98 Å", "N7": "2 Si at 1.70 and 1.73 Å, 1 Al at 1.84 Å and 1 Sr at 2.90 Å"}, "shortest_distances_of_other_pairs_Å": {"Si–Si": 2.87, "Al–Si": 2.89}, "lowest_mixture_of_other_formulas": [{"formula": "Si3N4", "space_group": "P6_3/m", "share_of_atoms": 0.656, "formation_energy_eV_per_atom": -1.283, "structure_is_from": "the Materials Project"}, {"formula": "Sr2SiO4", "space_group": "P2_1/c", "share_of_atoms": 0.219, "formation_energy_eV_per_atom": -3.296, "structure_is_from": "the Materials Project"}, {"formula": "AlN", "space_group": "P6_3mc", "share_of_atoms": 0.125, "formation_energy_eV_per_atom": -1.631, "structure_is_from": "the Materials Project"}], "energy_above_that_mixture_meV_per_atom": 21}, "structure": {"cell": {"a": 4.897, "b": 6.782, "c": 6.814, "alpha": 74.94, "beta": 69.41, "gamma": 68.91}, "sites": [["Sr", "1a", 0, 0, 0], ["Al", "1a", 0.5637, 0.4952, 0.1316], ["Si", "1a", 0.065, 0.2982, 0.3182], ["Si", "1a", 0.2277, 0.8231, 0.4648], ["Si", "1a", 0.2449, 0.4329, 0.8385], ["Si", "1a", 0.5581, 0.1079, 0.518], ["Si", "1a", 0.7322, 0.624, 0.6439], ["O", "1a", 0.3531, 0.7394, 0.2334], ["O", "1a", 0.8157, 0.4651, 0.4758], ["N", "1a", 0.0548, 0.651, 0.6694], ["N", "1a", 0.3768, 0.193, 0.754], ["N", "1a", 0.4328, 0.2638, 0.3018], ["N", "1a", 0.5072, 0.5268, 0.8728], ["N", "1a", 0.5132, 0.8595, 0.5328], ["N", "1a", 0.958, 0.0652, 0.4276], ["N", "1a", 0.9814, 0.4039, 0.0828]], "relaxed_in": "r²SCAN", "before_relaxation": {"source": "a calculated one from the Materials Project", "space_group": "P1", "cell": {"a": 4.937, "b": 6.804, "c": 6.863, "alpha": 75.32, "beta": 69.5, "gamma": 69.08}, "sites": [["Sr", "1a", 0, 0, 0], ["Al", "1a", 0.5452, 0.5168, 0.1516], ["Si", "1a", 0.0456, 0.3224, 0.3367], ["Si", "1a", 0.2052, 0.8489, 0.4842], ["Si", "1a", 0.2218, 0.458, 0.8592], ["Si", "1a", 0.5364, 0.1337, 0.5362], ["Si", "1a", 0.7096, 0.6503, 0.6652], ["O", "1a", 0.3351, 0.7634, 0.2528], ["O", "1a", 0.7974, 0.4893, 0.4977], ["N", "1a", 0.0299, 0.6798, 0.6924], ["N", "1a", 0.3498, 0.218, 0.7738], ["N", "1a", 0.413, 0.2866, 0.3199], ["N", "1a", 0.4802, 0.5571, 0.894], ["N", "1a", 0.488, 0.8847, 0.556], ["N", "1a", 0.9355, 0.0905, 0.4482], ["N", "1a", 0.9599, 0.4334, 0.1034]]}}, "notes_on_the_results": {"notes": ["Through its 1 O and 10 N, Sr shares faces with 1 Al and 1 Si, edges with 1 Al and 8 Si, and corners with 6 Sr and 6 Si. Through its 1 O and 3 N, Al shares a face with 1 Sr, an edge with 1 Sr, and corners with 7 Si. Through its 0 to 1 O and 3 to 4 N, each Si shares a face with 0 to 1 Sr, edges with 1 to 3 Sr, and corners with 0 to 3 Sr, 1 to 2 Al and 5 to 6 Si (Si–N/O–Si 113 to 151°).", "The formation energy is relative to fcc Sr (ferromagnetic in r²SCAN, unlike the real metal; the moments lower that metal by about 8 meV per Sr atom), fcc Al, diamond Si, O₂ molecules and N₂ molecules.", "No moments survive from a start with parallel spins.", "The band gap is indirect, from the zone-boundary point k = (0, 0.5, 0.5) to Γ. The least direct gap lies at Γ. Here k is in the reciprocal axes of the conventional cell."]}, "run_times": {"relaxation_and_ground_state": ["The learned potential PET-MAD, first guess at the structure, which DFT may not use (16 atoms): 11 s on 4 vCPUs (Intel Xeon).", "r²SCAN single point, 2 runs (16 atoms): 10 s (60 k-points, spin-polarised) and 14 s (240 k-points) on 16 vCPUs (AMD EPYC).", "r²SCAN relaxation (16 atoms, 60 k-points, 7 steps): 15 s on 16 vCPUs (AMD EPYC).", "r²SCAN single point with band energies (16 atoms, 60 k-points, bands at 214 k-points): 23 s on 16 vCPUs (AMD EPYC).", "r²SCAN single point with band energies (16 atoms, 60 k-points, bands at 29 k-points): 19 s on 4 vCPUs (AMD EPYC).", "Together these used 19 vCPU-minutes."]}}